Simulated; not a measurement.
{"formula": "Mn3Al10", "space_group": "P6_3/mmc", "property": "core-level shift in X-ray photoemission", "of": {"line": "Al 2p", "reference": "aluminium, in space group 225"}, "method": {"name": "r²SCAN without spin–orbit coupling, with a core electron lifted to the Fermi level on one atom in a supercell of 78 atoms, and the valence electrons relaxed (ΔSCF). Our own script subtracts the reference crystal's result", "program": "VASP 6.6.1", "known_error": "Our only tests on magnets were ten lines of Fe, Co, Ni, NiO, Co₃Sn₂S₂, CuBi₂O₄ and VN (to which r²SCAN gives moments), of which divalent Cu's lay 1.5 eV below the measured one, and the others from 0.7 below to 0.4 above, while in ionic oxides without moments most lines were about 1 eV too high."}, "notes": ["The spins were started in the crystal's antiferromagnetic order. The reference, aluminium, is calculated with no moments allowed, so any shift includes what the moments themselves do.", "The sites of Al are numbered as the structure lists them, and a value without a site is the mean over its atoms.", "A positive shift is a higher binding energy than the reference's. The initial-state part is from the level's depth in the ground state, and the screening part is positive where the hole is screened less well than in the reference. Satellites, vibrations and surfaces are left out.", "The level's depth is from the crystal's own cell, and the screening part from two runs of the supercell with the same settings, with the hole and without. There the hole's atom is a species of its own, and the others may have softer PAW files.", "The reference was calculated at its measured structure.", "The remaining notes are on the crystal's structure and ground state.", "r²SCAN can give a metal moments that are too large, or that the real one lacks, and can choose the wrong order."], "structure": {"cell": {"a": 7.517, "c": 7.863}, "sites": [["Mn", "6h", 0.1173, 0.2346, 0.25], ["Al", "2a", 0, 0, 0], ["Al", "6h", 0.4574, 0.9148, 0.25], ["Al", "12k", 0.2041, 0.4082, 0.5632]], "relaxed_in": "r²SCAN", "starting_structure": "a calculated one from the Materials Project"}, "values": {"binding_energy_from_the_fermi_level_eV": 72.47, "binding_energy_shift_eV": -0.23, "initial_state_part_eV": -0.4, "screening_part_eV": 0.17, "binding_energy_from_the_fermi_level_by_site_eV": {"Al1": 71.78, "Al2": 72.29, "Al3": 72.67}, "binding_energy_shift_by_site_eV": {"Al1": -0.92, "Al2": -0.41, "Al3": -0.03}, "initial_state_part_by_site_eV": {"Al1": -1.26, "Al2": -0.6, "Al3": -0.15}, "screening_part_by_site_eV": {"Al1": 0.34, "Al2": 0.19, "Al3": 0.13}, "counted_from": "the Fermi level", "reference_counted_from": "the Fermi level"}, "ground_state": {"method": "r²SCAN", "program": "our DFT code", "energy_above_hull_meV_per_atom": 0, "magnetic_order": "antiferromagnetic"}, "run_times": {"this_property": ["VASP, r²SCAN ground state with its core levels, 2 runs: 12 s (1 atom, 23×23×23 k-mesh) and 8.2 min (26 atoms, 7×7×7 k-mesh, spin-polarised) on 16 vCPUs (AMD EPYC).", "VASP, r²SCAN ΔSCF core-level binding energy from a ground state and a core-hole run, 4 runs: from 77 s (27 atoms, 4×4×4 k-mesh) to 53 min (78 atoms, 36 k-points, spin-polarised) on 16 vCPUs, summing to 2.0 h.", "Together these used 34 vCPU-hours.", "Its runs, timed or not, include those on its reference."]}}